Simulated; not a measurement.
{"formula": "Rb2TiF6", "space_group": "P6_3mc", "property": "second-order optical susceptibility", "method": {"name": "r²SCAN perturbation theory to third order, for the electrons at low frequency with the ions held", "program": "The DFT code, with our own scripts for the figures over directions", "known_error": "In our tests on 17 crystals with gaps over 1.5 eV in r²SCAN, a main entry was typically 15% from the one measured with infrared light and at worst 3 times it, in NaNO₂, and small entries were far rougher."}, "notes": ["The response has local fields but no excitons, and keeps r²SCAN's own gap, which is about 5.6 eV on its k-mesh, though a mesh can miss the band edges.", "d is half of χ⁽²⁾, in Voigt's notation with x along a and z along c. Symmetry, and Kleinman's at low frequency, gives the entries that aren't listed, and all change sign in the inverted crystal.", "A powder's d is Kurtz and Perry's root mean square over orientations, which ignores phase matching. The largest d is a size, without its sign.", "Miller's ratio is the powder's d over the cube of the mean linear susceptibility.", "The remaining notes are on the crystal's structure and ground state.", "The gap of a halide in r²SCAN is typically 25 to 35% too narrow, by our tests."], "values": {"powder_d_pm_per_V": 0.05, "largest_d_with_pump_and_harmonic_polarised_alike_pm_per_V": 0.06, "light_polarised_for_that_d": "at θ = 57° from z, at any φ", "d_pm_per_V": {"d31": 0.06, "d33": -0.03}, "refractive_indices_for_light_polarised": {"across c": 1.489, "along c": 1.473}, "miller_ratio_pm_per_V": 0.031}, "structure": {"cell": {"a": 5.999, "c": 9.617}, "sites": [["Rb", "2a", 0, 0, 0], ["Rb", "2b", "1/3", "2/3", 0.2256], ["Ti", "2b", "1/3", "2/3", 0.8399], ["F", "6c", 0.1818, 0.8182, 0.7347], ["F", "6c", 0.4787, 0.5213, 0.9556]], "relaxed_in": "r²SCAN", "starting_structure": "a calculated one from the Materials Cloud three-dimensional crystals database, as copied in the data set Massive Atomic Diversity"}, "ground_state": {"method": "r²SCAN", "program": "dft", "energy_above_hull_meV_per_atom": 8, "magnetic_order": "none"}, "notes_on_the_results": {"notes": ["The remaining notes are on the crystal's structure and ground state.", "The crystal lies 8 meV per atom above another structure of this formula, one built by analogy with a form of Rb₂HfF₆, in space group P-3m1."]}, "run_times": {"this_property": ["r²SCAN DFPT Raman tensors and χ⁽²⁾ with their ground state (18 atoms, 18 k-points, further k-points of its own for the field's response): 31 s on 16 vCPUs (AMD EPYC)."]}}